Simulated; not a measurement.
{"formula": "Mo2C", "space_group": "Pbcn", "property": "barrier to an atom's migration", "of": {"atom": "Mo", "mechanism": "vacancy", "path": "the easiest"}, "method": {"name": "r²SCAN in a supercell, on paths from nudged elastic bands in the learned potential PET-MAD", "program": "The DFT code, with UPET 0.3.1 and ASE 3.30 for the paths"}, "notes": ["The barrier is the least energy, above the lowest form of one isolated vacancy, at which the hops that were found join into an endless path. The energy to make the vacancy, its binding to other defects, and zero-point motion are left out.", "The supercell has 48 atoms and repeats every 9.3 Å, with the crystal's lattice held. The vacancy is neutral, since the crystal is a metal.", "The potential's own values and the size corrections come from structures that the learned potential PET-MAD relaxed and DFT didn't. The potential was trained on r²SCAN.", "Each energy has its own size correction, for the strain between the defect and its periodic copies, which the potential finds in a cell of 288 atoms.", "Fixed settings of the search for hops, unless a run says otherwise: BFGS relaxes the defect's forms to 0.015 eV/Å or for 150 steps, whichever comes first. A band starts with 5 to 9 images between its ends, and has springs of 1 eV/Å² and the improved tangent. FIRE moves it to 0.3 eV/Å or for 25 steps, and then, with its top image climbing and looser limits for the others, to 0.04 eV/Å or for 80 steps. A band that passes a resting place is split there. A top image that hasn't settled is then moved on its own, by BFGS. A hop is given up if its ends relax to other places, if over 0.12 eV/Å is left on its top image, or if an atom jumps over 2.2 Å between images. In a larger cell BFGS relaxes each form and saddle to 0.01 eV/Å or for 110 steps, with a saddle kept from moving along its band. Any band still running 120 minutes into the search is stopped, and so is any relaxation at 180 minutes.", "Fixed settings of DFT's correction of a hop: it takes up to 10 quasi-Newton steps, which start from the potential's force constants and move no atom over 0.2 Å. They end once the next is predicted to change the energy by under 0.02 eV, or 0.06 after the last that is allowed, and that change is added. A saddle whose first forces reach 0.15 eV/Å (rms) is also tested by a step off it, if any step is left."], "caution": "Some of these results are doubtful; see the notes after them.", "values": {"barrier_eV": 2.39, "path_crosses_the_crystal": "along a", "hops_calculated_in_DFT": [{"between": "two Mo sites", "length_Å": 2.94, "saddle_above_the_lowest_form_eV": 2.39}, {"between": "two Mo sites", "length_Å": 2.92, "direction": "in the ac plane", "saddle_above_the_lowest_form_eV": 2.46}, {"between": "two Mo sites", "length_Å": 2.87, "saddle_above_the_lowest_form_eV": 2.61}], "neighbours_of_the_moving_atom": {"at_the_limiting_saddle": "2 C at 2.05 to 2.12 Å and 4 Mo at 2.52 to 2.86 Å", "nearest_other_atom_there": "C at 2.60 Å", "nearest_C_there_had_they_not_moved": "1.99 to 2.26 Å", "nearest_C_when_it_is_on_its_lattice_site": "3 at 2.10 to 2.13 Å"}, "size_correction_in_the_barrier_eV": -0.05, "by_the_learned_potential_alone": {"barrier_eV": 2.25, "energies_along_the_limiting_hop_without_size_correction_eV": [0.0, 0.5, 1.89, 2.29, 1.9, 0.6, 0.01], "limiting_hop_bows_by_Å": 0.5}}, "structure": {"cell": {"a": 4.721, "b": 6.053, "c": 5.211}, "sites": [["Mo", "8d", 0.2456, 0.1223, 0.0797], ["C", "4c", 0, 0.3778, 0.25]], "relaxed_in": "r²SCAN", "starting_structure": "a calculated one from the Materials Project"}, "ground_state": {"method": "r²SCAN", "program": "dft", "energy_above_hull_meV_per_atom": 0, "magnetic_order": "none"}, "notes_on_the_results": {"notes": ["On the potential's vacancy and saddle, r²SCAN found forces of 0.21 eV/Å (rms). Relaxing them in r²SCAN moved atoms by up to 0.16 Å. That took 1 step for the vacancy and 5 steps for the saddle.", "By the potential alone, on structures that it relaxed and with its size corrections, joining hops into one network in the ac plane takes no more than its own easiest path.", "Joining hops into one network in all three directions takes 2.61 eV, by a calculation that rests partly on structures which only the potential relaxed.", "In the supercell the potential has 2.29 eV for the saddle that limits its own easiest path, and on the same structures, with no atom moved, a second potential, PET-OMat, has 2.26 eV.", "The search follows a limited number of forms and hops, and can miss a lower path. Of 12 candidate hops, 7 were followed to a saddle."]}, "run_times": {"this_property": ["The learned potential PET-MAD, relaxations and nudged elastic bands for a vacancy's hops (47 atoms, at least 7 paths, minima and saddles relaxed again with 287 atoms): 3.2 min on 16 vCPUs (Intel Xeon).", "The learned potential PET-MAD, finite-difference Hessian to precondition DFT's steps, 4 runs (47 atoms): 29 to 32 s each on 4 vCPUs (AMD EPYC), summing to 2.0 min.", "r²SCAN single point, 15 runs (47 atoms, 96 k-points): 44 s to 1.7 min each on 16 vCPUs (AMD EPYC), summing to 18 min.", "Together these used 5.9 vCPU-hours."]}}